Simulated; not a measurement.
{"step": "cyclo[C(C(C)(CH))CCC(CH3)(O)CHCH]* → cyclo[C(C(C)2)CCC(CH3)(O)CHCH]* + H*", "face": "Ru(10-11)", "about": "Part of a network of reactions for the thermal atomic layer deposition of Ru on itself. The slab was cut from the crystal at rev-vdW-DF2's lattice (a = 2.711, c = 4.276 Å), and is 6.5 Å thick, with its lowest 50% of atoms held. In rev-vdW-DF2 its surface energy is 10% above that of the lowest face that was tried, (0001). In rev-vdW-DF2's tests of this slab with Cl, CO and an adatom, a finer k-mesh than the energies' moved an energy of adsorption by up to 0.02 eV (1.0%), a wider cell (where the site was the same) by 0.008 eV (0.4%), and more held layers by 0.09 eV (4.8%), where the percentages are of those energies' mean size.", "method": "Plane-wave PAW DFT in our DFT code. rev-vdW-DF2 made the structures and vibrations, from starts that learned potentials proposed, and r²SCAN+rVV10, optB88-vdW and RPBE are single points on those structures. optB88-vdW is close kin to rev-vdW-DF2, so their agreement shows little, and RPBE has no dispersion, so it binds large fragments too weakly. A star marks what is adsorbed. Each fragment is alone in its cell on a clean face, where a film that grows is crowded and rough. Energies are electronic, with no zero-point energy unless they say so. The slab is Ru96, with its lowest 48 atoms held, in a cell of 1.59 nm² by 25 Å, with a dipole correction. Its k-mesh is 2×2 shifted for structures and 2×2 shifted for energies, which are extrapolated from a Gaussian smearing of 0.2 eV. Each energy had a search for lower electronic states. rev-vdW-DF2's also tested for a magnet, and the other methods have spin only where it found one. Wavenumbers are with the slab held still, so by the reduced mass the stretch of a bond to one of its atoms is too low, by up to about half where that atom is much the lighter. Reactants and products are each at their lowest found, and apart, from runs that aren't among those timed here. Atoms count as bonded within 1.22 times the sum of their covalent radii plus 0.1 Å, and hollows of different stacking aren't told apart.", "search": "The learned potential PET-MAD began 18 scans and 40 guesses with the bonds half made, and refined the lowest, which it also tried at 24 other places. Another learned potential climbed from 32 copies of the lowest tops. DFT tried 1 of the lowest paths, and a lower one may exist. Moves between sites and conformers are taken to be faster than the step. One calculator jumped between all these structures, which is the likely cause of any warning on its trajectory's energy.", "known_errors": ["Against 15 barriers of small molecules on Ru, Rh, Ir and NiAl, derived from measurements (three are those of functionals that match molecular beams, one of them RPBE), the mean absolute error was 0.41 eV (46% of the mean size) in rev-vdW-DF2, 0.50 (55%) in r²SCAN+rVV10, 0.35 (39%) in optB88-vdW and 0.16 (18%) in RPBE. On average rev-vdW-DF2 put the 7 from the gas 0.56 eV (77%) too low, the 5 splittings on the surface 0.29 eV (31%) too low and the 3 recombinations 0.28 eV (22%) too high. In rev-vdW-DF2, 29 differences between them of over 0.2 eV (0.87 on average) were 58% off, and 86% had the right sign. So rev-vdW-DF2 missed our pass mark (0.2 eV and 25%, with differences under 50% off and 85% right in sign). RPBE met it. Trends between faces are barely tested. No measured case had a halogen, a precursor or a large ligand, or was on Mo or a silicide.", "A random 162 steps were searched again on PET-MAD alone, about three times as hard and from another seed. In rev-vdW-DF2 its top was over 0.1 eV lower (about 14% of a typical barrier) in 24, and that much higher in 11. Only 10 of the lower ones were converged saddles that lead to the products, and those were at most 0.5 eV lower.", "As a test of the program alone, VASP made r²SCAN+rVV10 single points on the same structures for 1099 steps of smaller fragments without spin. Its barriers differed from our DFT code's by a mean 0.004 eV (0.6% of their mean size), and by at most 0.03."], "outcome": "The top is a saddle that was converged on DFT's forces, with a negative curvature along its mode. DFT relaxations from its two sides gave the structures before and after it. Those could stop at 0.05 eV/Å, so either may be a shelf and no true minimum.", "top_above_the_reactants_eV": {"rev-vdW-DF2": 0.93, "r²SCAN+rVV10": 0.94, "optB88-vdW": 1.04, "RPBE": 0.99, "range": "0.11 eV, 11% of their mean size (0.11 eV without RPBE)"}, "reaction_energy_eV": {"rev-vdW-DF2": 0.21, "r²SCAN+rVV10": 0.14, "optB88-vdW": 0.29, "RPBE": 0.22, "range": "0.15 eV, 70% of their mean size (0.15 eV without RPBE)", "signs": "agree"}, "rates": {"about": "By transition-state theory, at kT/h over the highest in free energy of the top and the two sides, with no tunnelling, diffusion or count of equivalent paths. Where two fragments meet, a constant is per site, and is to be multiplied by both coverages. The adsorbate's atoms vibrate harmonically on a rigid slab, with imaginary modes and those under 50 cm⁻¹ raised to that, which understates the entropy of what is loosely bound.", "°C": [200, 300, 400], "forward": {"rev-vdW-DF2_zero_point_change_to_the_top_eV": -0.17, "rev-vdW-DF2_prefactor_over_the_top_at_300_°C_per_s": "1.0e+13", "log10_rate_constant_per_s": {"rev-vdW-DF2": [4.8, 6.3, 7.4], "r²SCAN+rVV10": [4.7, 6.2, 7.3], "optB88-vdW": [3.7, 5.3, 6.5], "RPBE": [4.1, 5.8, 6.9], "range": [1.1, 1.0, 0.9], "range_without_RPBE": [1.1, 1.0, 0.9]}}, "backward": {"rev-vdW-DF2_zero_point_change_to_the_top_eV": -0.06, "rev-vdW-DF2_prefactor_over_the_top_at_300_°C_per_s": "2.1e+13", "log10_rate_constant_per_s": {"rev-vdW-DF2": [6.1, 7.5, 8.4], "r²SCAN+rVV10": [5.3, 6.8, 7.8], "optB88-vdW": [5.9, 7.2, 8.2], "RPBE": [5.6, 7.0, 8.0], "range": [0.8, 0.7, 0.6], "range_without_RPBE": [0.8, 0.7, 0.6]}}}, "in_rev-vdW-DF2": {"apart": {"cyclo[C(C(C)(CH))CCC(CH3)(O)CHCH]*": "C to 4 Ru; C to 2 Ru (×4); C to 1 Ru (×3); O to 2 Ru", "cyclo[C(C(C)2)CCC(CH3)(O)CHCH]*": "C to 4 Ru; C to 1 Ru (×3); C to 3 Ru; C to 2 Ru (×2); O to 2 Ru", "H*": "H to 3 Ru"}, "along_the_path": {"before": {"eV_against_the_top_on_the_structures_mesh": -0.9, "parting_C3–H4_Å": 1.1, "bonded": "C to 4 Ru; C to 1 Ru (×4); C to 2 Ru (×3); O to 2 Ru"}, "top": {"eV_against_the_top_on_the_structures_mesh": 0.0, "parting_C3–H4_Å": 1.53, "bonded": "C to 4 Ru; C to 1 Ru (×4); C to 3 Ru; H to 1 Ru; C to 2 Ru (×2); O to 2 Ru"}, "after": {"eV_against_the_top_on_the_structures_mesh": -0.59, "parting_C3–H4_Å": 2.69, "bonded": "C to 4 Ru; C to 1 Ru (×4); C to 3 Ru; H to 2 Ru; C to 2 Ru (×2); O to 2 Ru"}}, "at_the_top": {"bonds_to_the_slab_Å": {"C1–Ru(s)": [2.07, 2.08, 2.26, 2.3], "C2–Ru(s)": [2.09], "C3–Ru(s)": [1.95, 2.13, 2.27], "H4–Ru(s)": [1.73], "C5–Ru(s)": [2.27], "C6–Ru(s)": [2.09, 2.22], "C7–Ru(s)": [2.07, 2.21], "O13–Ru(s)": [2.04, 2.17], "C14–Ru(s)": [2.15], "C16–Ru(s)": [2.32]}, "own_bonds_Å": {"C1–C2": 1.5, "C2–C3": 1.45, "C2–C5": 1.49, "C5–C6": 1.48, "C6–C7": 1.43, "C7–C8": 1.54, "C8–C9": 1.53, "C8–O13": 1.47, "C8–C14": 1.54, "C5–C16": 1.49, "C14–C16": 1.44}, "bader_charge_e": -2.21, "bader_charges_e": {"C1": -0.52, "C2": -0.06, "C3": -0.4, "C5": -0.07, "C6": -0.27, "C7": -0.29, "C8": 0.46, "C9": 0.03, "O13": -0.93, "C14": -0.13, "C16": -0.14}, "work_function_eV": {"clean": 5.2, "with_it": 4.78}, "d_band_centre_of_the_bonded_atoms_when_clean_eV": -1.37, "largest_move_of_a_slab_atom_Å": 0.18, "wavenumbers_cm-1": "908i 154 157 198 235 236 254 289 294 338 352 389 425 433 459 476 493 540 558 567 580 634 645 660 700 726 784 794 849 886 930 1002 1023 1047 1075 1089 1155 1162 1228 1237 1302 1328 1345 1422 1431 1645 2940 2995 3008 3018 3025", "structure_Å": "C1 0.00 0.00 0.95; C2 1.30 -0.16 1.68; C3 1.69 -1.49 1.27; H4 3.18 -1.70 1.58; C5 2.20 1.02 1.74; C6 3.65 1.01 1.45; C7 4.45 2.19 1.48; C8 3.97 3.46 2.20; C9 4.48 3.53 3.64; H10 5.57 3.52 3.64; H11 4.11 2.67 4.21; H12 4.12 4.46 4.11; O13 4.48 4.66 1.52; C14 2.44 3.53 2.12; H15 2.03 4.34 2.75; C16 1.60 2.36 1.98; H17 0.64 2.37 2.52; Ru(s) 1.87 0.12 -0.32; Ru(s) 0.21 -2.00 -0.17; Ru(s) -1.87 -0.31 0.09; Ru(s) -0.17 1.84 0.03; Ru(s) 2.86 -2.49 0.08; Ru(s) 3.66 2.18 -0.43; Ru(s) 4.51 -0.29 0.07; Ru(s) 6.17 1.84 0.14; Ru(s) 5.39 4.30 -0.27; Ru(s) 3.38 5.92 0.14; Ru(s) 1.61 3.81 0.16"}}, "notes": ["Whatever has over nine atoms other than H is in a wider cell than the rest. Each energy is taken against its own cell's clean slab."], "run_times": ["a search for a fragment's poses with the learned potential PET-MAD (113 atoms): 1,028 s on 16 vCPUs (AMD EPYC).", "a search for a step's saddles with the learned potential PET-MAD (113 atoms): 719 s on 16 vCPUs (Intel Xeon).", "rev-vdW-DF2 search for a saddle and its ends in our DFT code, with the learned potential PET-MAD choosing the steps (113 atoms): 1,640 s on 16 vCPUs (Intel Xeon).", "rev-vdW-DF2 relaxation of a slab in our DFT code (96 atoms): 107 s on 16 vCPUs (Intel Xeon).", "rev-vdW-DF2 single point on a slab in our DFT code, with a search for lower electronic states, 3 runs (96 to 113 atoms): 45 to 587 s each on 16 vCPUs (AMD EPYC, Intel Xeon).", "r²SCAN+rVV10 single point on a slab in our DFT code, with a search for lower electronic states, 2 runs (96 to 113 atoms): 422 to 558 s each on 16 vCPUs (Intel Xeon).", "optB88-vdW single point on a slab in our DFT code, with a search for lower electronic states, 2 runs (96 to 113 atoms): 58 to 174 s each on 16 vCPUs (AMD EPYC).", "RPBE single point on a slab in our DFT code, with a search for lower electronic states, 2 runs (96 to 113 atoms): 39 to 176 s each on 16 vCPUs (AMD EPYC, Intel Xeon).", "searches for saddles and their ends with a learned potential, and not DFT (113 atoms): 30 s on one shared H100.", "rev-vdW-DF2 force constants of an adsorbate by finite differences in our DFT code, 3 runs (113 atoms): 1,355 to 5,595 s each on 16 vCPUs (AMD EPYC, Intel Xeon)."]}